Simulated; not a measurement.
{"film": "amorphous In–Ga–Zn oxide (In:Ga:Zn = 1:1:2)", "defect": "an oxygen vacancy", "method": "Plane-wave PAW DFT in VASP 6.6.1, with the potentials In_d, Ga_d_GW, Zn, O and H, at 450 eV, in a periodic amorphous cell of about 72 metal atoms, made self-consistent at the one k-point (¼, ¼, ¼). Each run begins with a rough one in PBEsol, which in a charged cell gives a BRMIX warning, as it starts from neutral atoms. Every run is a single point at a structure that r²SCAN relaxed in our DFT code, in a cell that a learned potential had quenched. A defect's structure is a minimum from a search about one site. It needn't be the lowest there, nor its charge the stable one. The cell has one defect for about 100 O, and a uniform background cancels any charge. Its O are matched to the perfect film's by the least movement, which also names any vacant site, and a distance from the defect is from the nearest of that site and its H. r²SCAN and LAK are meta-GGAs, and HSE06 is a screened hybrid. A hyperfine coupling, as ESR or ENDOR sees it, is between the cell's one unpaired electron and a nucleus, with the atoms at rest, scalar relativity and no spin–orbit coupling. It has an isotropic (Fermi contact) part and a dipolar one, and its principal values include both. The core's polarisation is included for O, and left out for the metals. The nuclear g-factors are 5.586 for ¹H, −0.758 for ¹⁷O, 1.231 for ¹¹⁵In, 1.344 for ⁶⁹Ga and 0.350 for ⁶⁷Zn, from PySCF's table. An atom's spin is that within its own sphere, so the atoms' spins add up to less than one, and H's small sphere holds only about 37% of a neutral H atom's. The spread is the share of the atoms over which the spin lies, by the participation ratio of their spins' sizes. The pattern's standard deviation is that in field of all the ESR lines together, resolved splittings included, from the couplings of all the cell's In, Ga and H, taken as those isotopes, over all directions, at a g of 2 and in a much greater field. It isn't one line's width, and where one nucleus gives most of it, ESR may see separate lines. In, Ga and Zn count as bonded to O within 2.65, 2.35 and 2.5 Å, and to H within 2.45, 2.2 and 2.25, and H to O within 1.3.", "film's_making": "The film is modelled by 8 cubic, periodic and stoichiometric cells of 162 atoms, with no surface and no hydrogen of their own. A learned potential cooled each from a melt, at 30 K/ps from 1,900 to 700 K, at no pressure. Most compositions were cooled more slowly, but those like this one then tend to crystallise. r²SCAN relaxed the cells to zero pressure, though a cube keeps a shear stress of about 1 GPa, and aged them: it put a vacancy (neutral, and +2) or a proton at each O, or a hydride beside each metal atom, relaxed, undid that and relaxed again, and kept any form that was over 0.04 eV lower with no O–O or metal–metal bond. A wider search can still find lower ones. A sputtered or ALD film isn't made so, and its structure may differ.", "known_errors": "Such a form is almost never the stable one, and many sites have none. Of about 2,100, 99% lay over the mean of the two neighbouring charges in HSE06, and a neutral H atom by 1.7 to 3.2 eV. In eight small radicals in r²SCAN, each element's largest principal values were on average within 3% of those of PySCF with all electrons. In another, whose spin lies in a p orbital of O, r²SCAN's isotropic part there was 50% too large, and HSE06's 4%. At a Zn with spin in its d shell, the core's term that is left out can exceed the isotropic coupling. In six defects' cells in r²SCAN, four k-points moved the largest isotropic coupling by at most 3%, though in three the gap closed, so a larger cell, which wasn't tried, might not hold the electron so. LAK's and HSE06's values are at r²SCAN's structure, and would differ at their own. No second code has repeated a film.", "lab_check": "Against the largest principal values at ten nuclei, of interstitial Zn in ZnSe, H in CaF₂, muonium in MgO and the radicals ZnH, GaO and InO, HSE06's median miss was 5%, with eight within 30%, which passes our bars of 15% and three quarters. r²SCAN's was 5%, and LAK's 6%. But the only Ga and In among them, in GaO and InO, were 46 and 68% too small in HSE06, 30 and 44% in r²SCAN, and 10 and 12% in LAK. We found no measured coupling of a vacancy, or in a film.", "series": "Hyperfine couplings: oxygen vacancies in amorphous In–Ga–Zn oxide (In:Ga:Zn = 1:1:2)", "cell": {"name": "cell 3, site 120", "atoms_with_no_defect": "In18 Ga18 Zn36 O90", "side_Å": 12.61, "film's_density_g/cm³": 5.67}, "charge": "+1", "metals_about_the_vacant_site_in_the_perfect_film": "In2Zn2", "atoms_within_4_Å_of_the_defect_or_described_below,_by_their_numbers_in_this_cell,_xyz_in_Å": "the vacant site: 0.00 0.00 0.00; Zn 44: -0.87 1.44 -0.36; O 76: -0.74 1.31 1.57; In 10: 0.46 -0.38 2.17; In 5: -2.06 -0.63 -1.75; O 93: 2.50 0.56 -1.21; O 92: 0.49 2.80 -0.77; O 126: -1.47 -2.53 -0.54; O 108: 2.38 -0.94 1.59; O 100: -0.13 -1.13 -2.80; Zn 52: 1.28 0.25 -2.76; Ga 19: 2.19 2.13 -0.32; O 83: 1.92 1.91 1.49; O 124: -1.15 -1.84 2.30; Zn 71: 3.07 -1.07 -0.24; Zn 43: 0.02 -2.82 -1.64; O 73: -2.61 1.74 -1.10; O 142: -3.27 -0.54 0.49; O 123: 1.98 -2.44 -1.26; Zn 38: 0.25 3.10 1.52; Ga 22: -2.83 -1.08 2.16; O 97: 0.59 1.88 -3.41; In 11: -0.78 -1.27 -4.85", "about_this_form": ["In r²SCAN this form's highest filled level lies over the conduction edge or within 0.6 eV of it, so in a larger cell the band may take its electrons.", "The perfect film here is a lower form of the cell, to which the search for this defect led."], "electrons": "one more than O²⁻, OH⁻, H⁻ and H₂ need", "spin's_spread": {"r²SCAN": 0.078, "LAK": 0.067, "HSE06": 0.056}, "atom_with_the_most_spin_in_its_sphere": {"r²SCAN": "In 5", "LAK": "In 5", "HSE06": "In 5"}, "nuclei,_which_are_any_H_and_the_atoms_with_the_most_spin_or_contact_density": [{"nucleus": "¹¹⁵In of atom 5", "neighbours": "O at 2.06, 2.22, 2.26, 2.33, 2.52 and 2.55 Å; nearest metal Zn at 2.77 Å", "from_the_defect_Å": 2.78, "in_the_perfect_film": "O at 2.11, 2.13, 2.22, 2.23, 2.24 and 2.45 Å; nearest metal Zn at 2.86 Å", "moved_from_there_Å": 0.71, "spin_in_s,_p_and_d": {"r²SCAN": "0.079 0.039 0.004", "LAK": "0.086 0.047 0.002", "HSE06": "0.103 0.044 0.005"}, "isotropic_coupling_MHz": {"r²SCAN": 2473, "LAK": 2458, "HSE06": 2936}, "principal_values_MHz": {"r²SCAN": [2427, 2431, 2559], "LAK": [2405, 2411, 2560], "HSE06": [2883, 2887, 3039]}}, {"nucleus": "⁶⁷Zn of atom 44", "neighbours": "O at 1.92, 1.94 and 1.96 Å; nearest metal Zn at 2.75 Å", "from_the_defect_Å": 1.72, "in_the_perfect_film": "O at 1.92, 1.93, 1.98 and 2.07 Å; nearest metal Ga at 2.91 Å", "moved_from_there_Å": 0.7, "spin_in_s,_p_and_d": {"r²SCAN": "0.040 0.038 0.010", "LAK": "0.044 0.044 0.009", "HSE06": "0.043 0.041 0.011"}, "isotropic_coupling_MHz": {"r²SCAN": 182, "LAK": 195, "HSE06": 191}, "principal_values_MHz": {"r²SCAN": [173, 175, 198], "LAK": [185, 187, 215], "HSE06": [181, 183, 208]}}, {"nucleus": "¹⁷O of atom 73", "neighbours_(and_how_many_O_each_metal_has)": "Ga at 1.87 Å (4 O), Zn at 1.92 Å (3 O), Zn at 2.03 Å (4 O), In at 2.52 Å (6 O)", "from_the_defect_Å": 3.32, "in_the_perfect_film": "Ga at 1.91 Å (4 O), Zn at 1.98 Å (4 O), Zn at 2.11 Å (4 O), In at 2.45 Å (6 O), Zn at 2.45 Å (4 O)", "moved_from_there_Å": 0.35, "spin_in_s,_p_and_d": {"r²SCAN": "0.010 0.070 0.000", "LAK": "0.011 0.074 0.000", "HSE06": "0.012 0.076 0.000"}, "isotropic_coupling_MHz": {"r²SCAN": -95, "LAK": -101, "HSE06": -107}, "principal_values_MHz": {"r²SCAN": [-81, -81, -122], "LAK": [-87, -88, -127], "HSE06": [-92, -92, -138]}}, {"nucleus": "¹⁷O of atom 100", "neighbours_(and_how_many_O_each_metal_has)": "Zn at 1.97 Å (4 O), Zn at 2.06 Å (4 O), In at 2.16 Å (6 O), In at 2.26 Å (6 O)", "from_the_defect_Å": 3.02, "in_the_perfect_film": "Zn at 2.02 Å (4 O), Zn at 2.06 Å (4 O), In at 2.19 Å (6 O), In at 2.23 Å (6 O)", "moved_from_there_Å": 0.07, "spin_in_s,_p_and_d": {"r²SCAN": "0.008 0.042 0.000", "LAK": "0.008 0.047 0.000", "HSE06": "0.009 0.043 0.000"}, "isotropic_coupling_MHz": {"r²SCAN": -69.0, "LAK": -70.3, "HSE06": -78.4}, "principal_values_MHz": {"r²SCAN": [-60.6, -60.9, -85.4], "LAK": [-61.7, -62.1, -87.3], "HSE06": [-69.1, -69.4, -96.6]}}, {"nucleus": "¹¹⁵In of atom 10", "neighbours": "O at 2.08, 2.09, 2.15 and 2.17 Å; nearest metal Zn at 3.35 Å", "from_the_defect_Å": 2.25, "in_the_perfect_film": "O at 2.05, 2.13, 2.14, 2.19 and 2.24 Å; nearest metal Zn at 2.88 Å", "moved_from_there_Å": 0.32, "spin_in_s,_p_and_d": {"r²SCAN": "0.005 0.000 0.000", "LAK": "0.004 0.000 0.000", "HSE06": "0.004 0.000 0.000"}, "isotropic_coupling_MHz": {"r²SCAN": 151, "LAK": 103, "HSE06": 107}, "principal_values_MHz": {"r²SCAN": [149, 150, 155], "LAK": [100, 102, 106], "HSE06": [105, 106, 111]}}, {"nucleus": "¹¹⁵In of atom 11", "neighbours": "O at 2.14, 2.16, 2.18, 2.21, 2.22 and 2.44 Å; nearest metal In at 3.20 Å", "from_the_defect_Å": 5.08, "in_the_perfect_film": "O at 2.14, 2.16, 2.19, 2.26, 2.28 and 2.30 Å; nearest metal In at 3.23 Å", "moved_from_there_Å": 0.07, "spin_in_s,_p_and_d": {"r²SCAN": "0.004 0.001 0.000", "LAK": "0.003 0.000 0.000", "HSE06": "0.004 0.001 0.000"}, "isotropic_coupling_MHz": {"r²SCAN": 116, "LAK": 91, "HSE06": 104}, "principal_values_MHz": {"r²SCAN": [115, 115, 118], "LAK": [90, 90, 94], "HSE06": [103, 103, 107]}}], "ESR_pattern's_standard_deviation_mT": {"whole": {"r²SCAN": 255.2, "LAK": 253.1, "HSE06": 302.1}, "without_the_nucleus_that_adds_most": {"r²SCAN": 26.4, "LAK": 18.8, "HSE06": 20.0}}, "run_times": ["r²SCAN single point with spin, and hyperfine couplings, in VASP (161 atoms): 2,158 s on 16 vCPUs (Intel Xeon).", "LAK single point with spin, and hyperfine couplings, in VASP (161 atoms): 2,542 s on 16 vCPUs (AMD EPYC).", "HSE06 single point with spin, and hyperfine couplings, in VASP (161 atoms): 4,853 s on 32 vCPUs (AMD EPYC)."]}